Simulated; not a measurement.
{"title": "GeI₂ leaving (*Ge)₂(*GeI)GeI, with its neighbour's I, on bare Ge(100), with buckled dimers (p(2×2)) (after 1 I₂)", "sort": "elimination of a divalent product", "process": "chemical etching, by neutral molecules or atoms in a vacuum, with no ions, light or solvent", "equation": "(*Ge)₂(*GeI)GeI → the surface without it + GeI₂(g)", "notation": "A star marks an atom that is bound to the rest of the solid, a dot a dangling bond, and (g) one molecule or atom in the gas.", "surface": "bare Ge(100), with buckled dimers (p(2×2)). The surface had already been through *Ge + *Ge + I₂(g) → *Ge–I + *Ge–I. Each earlier step gave the lowest such product that a search found, whatever its barrier.", "series": [{"series": "A surface atom takes its neighbour's end group and leaves with two (the earlier steps: 1 × I₂; the group that moves: I)", "what_changes": "the surface and its site", "here": "bare Ge(100), with buckled dimers (p(2×2)); Ge"}, {"series": "A surface atom takes its neighbour's end group and leaves with two (the surface: bare Ge(100), with buckled dimers (p(2×2)); the earlier steps: 1 × X₂; the group that moves: X; the atom: Ge)", "what_changes": "the halogen X", "here": "I"}], "method": {"slab": "The slab was cut from the bulk crystal, with 7 atomic layers and an H-capped back. The lowest 2 layers and their H are held. For this record DFT relaxed all but the 32 held atoms of the slab's 74 (Ge₅₆H₁₆I₂), in a periodic cell of 11.31 by 11.31 Å at 90° (1.28 nm²) that is 27.5 Å high.", "dft": "Plane-wave PAW DFT, with a cutoff of 510 eV (around which the plane waves fade out), a 2×2 mesh of k-points shifted from Γ by 0.5 and 0.5 of a step, Gaussian smearing of 0.01 eV and a dipole correction. Each gas is one molecule in a box, at the same cutoff. Structures were converged on r²SCAN+rVV10's own forces, to 0.03 eV/Å unless a doubt says otherwise, by our optimiser, in which a learned potential only chooses the next point. Each energy is then a single point with a search for lower electronic states, magnetic ones included. The values in HSE06-D3(BJ), rev-vdW-DF2 and RPBE are such single points on r²SCAN+rVV10's structures, and not those methods' own minima or saddles. RPBE has no dispersion term, so can put a state that dispersion binds, as it does a large adsorbed molecule, far too high.", "search": "Paths were searched with the potential PET-MAD (PET-MAD-S 1.6, learned from r²SCAN without spin), with D3(BJ) added. From 3 choices of reacting atoms it relaxed 369 poses with the bonds half made, tried to climb from 17 of them to saddles, and drove the bonds from 78 other starts, and found 13 paths, repeats included. The choices were of these sorts: directly; with the two other neighbours drawn together; with the giver drawn towards the vacancy. 5 of the lowest paths were then tried in DFT. The record gives the lowest, preferring those without side reactions. Each saddle has a negative curvature in DFT, and was followed down on both sides. A lower path, or another reaction altogether, may exist. Beside those counts, a second search from 21 new starts, with another learned potential, offered DFT two further paths. The lowest product was also sought by a second search, from new starts.", "zero_point_terms": "They are harmonic, from the vibrations of 14 atoms at and around the reacting bonds, with all the others held.", "warnings": "The optimiser's points go through the program's interface for dynamics, which can warn of a trajectory's energy whenever the search jumps to an unrelated structure. A real change of electronic state at a given structure shows against its single point, and is then listed as a doubt."}, "known_errors": ["Against seven measured activation energies of eliminations from silanes, halodisilanes and germanes in the gas, r²SCAN+rVV10 with zero-point terms was off by 0.18 eV on average (8%), and missed our mark on the changes between like reactions (0.28 eV off, or about 100% of their mean size). On those molecules ωB97M-V (7%) and CCSD(T) (5%) met our marks. Taking SiF₂, SiCl₂, GeCl₂ or GeBr₂ out of a whole dimer on a perfect (100) terrace needed about twice the energy that their measured desorption temperatures imply (2.1 eV or 93% more, for an assumed prefactor of 10¹⁴ per second), which missed our mark, so a real face probably loses them by another route.", "In a random 44 steps with a whole barrier, a harder search from another seed moved that by a mean 0.04 eV (3%), and lowered no highest saddle by over 0.05 eV, but in two it found only a barrier 0.3 or 0.5 eV (5 or 48%) higher. Of eight with a partial or stray path, it lowered one by 1.05 eV (75% of those barriers' mean). Of 11 with no barrier, it gave a saddle in one. ", "Energies are electronic ones, extrapolated to no smearing, with no zero-point, thermal or entropy terms and no spin–orbit coupling. They hold for this slab and coverage, and the slab's size wasn't varied for this case.", "A surface that earlier steps prepared may not be in its lowest form. "], "doubts": ["This takes an atom from a perfect terrace, and leaves its neighbour stranded beside the vacancy. On a real face that neighbour can move away, and atoms at steps and defects can leave first, which weren't calculated.", "The p(2×2) buckling stands in for the real face's closely related c(4×2).", "Some of these results are doubtful; see the notes after them."], "reacting_bonds": {"mechanism_searched": "The reacting Ge atom takes I from a neighbour to which it's bonded, and parts from all three of its neighbours. It may rest on others before it desorbs.", "site_and_mechanism": "with the two other neighbours drawn together", "bonds_to_form": ["Ge50–I74"], "bonds_to_break": ["Ge53–I74", "Ge50–Ge42", "Ge50–Ge47", "Ge50–Ge53"], "pairs_that_the_search_drew_together": ["Ge42–Ge47"]}, "outcome": "One saddle was found on the path. After that the new bonds are made, but what leaves had to be dragged off, and fell back when it was let go, so the path's end is no minimum. The path's end lies 2.35 eV above the saddle, so the whole step needs more than its barrier. The step's largest rise is from the surface before the step to the products apart.", "values": [{"quantity": "barrier, for a part of the step", "definition": "The energy of the saddle less that of the surface before the step.", "eV": {"r²SCAN+rVV10": 1.62, "HSE06-D3(BJ)": 1.7, "rev-vdW-DF2": 1.31, "RPBE": 1.57}, "agreement": "The slab's 3 methods with dispersion span 0.39 eV, or 24% of r²SCAN+rVV10's value.", "zero_point_term_to_add_eV": {"r²SCAN+rVV10": -0.03}}, {"quantity": "largest rise", "definition": "Each method's own largest rise from one state to a later one, between the reactants and the products, among the states that it calculated. In r²SCAN+rVV10 it's from the surface before the step to the products apart.", "eV": {"r²SCAN+rVV10": 4.22, "HSE06-D3(BJ)": 4.66, "rev-vdW-DF2": 3.34, "RPBE": 2.57}, "agreement": "The slab's 3 methods with dispersion span 1.32 eV, or 31% of r²SCAN+rVV10's value.", "zero_point_term_to_add_eV": {"r²SCAN+rVV10": -0.07}}, {"quantity": "reaction energy", "definition": "The energy of the products apart less that of the surface before the step. It's negative where the step releases energy. The surface after is the lowest of 3 relaxed forms.", "eV": {"r²SCAN+rVV10": 4.22, "HSE06-D3(BJ)": 4.66, "rev-vdW-DF2": 3.34, "RPBE": 2.57}, "agreement": "The slab's 3 methods with dispersion agree on the sign, and span 1.32 eV, or 31% of r²SCAN+rVV10's value. RPBE, without dispersion, has the same sign as r²SCAN+rVV10.", "zero_point_term_to_add_eV": {"r²SCAN+rVV10": -0.07}}], "notes": ["Where two minima follow each other on the path, the saddle between them wasn't located. They can differ in conformation or in bonding.", "A separate search over sites and conformers found no product of this equation alone that lies more than 0.05 eV below this path's.", "No rate is given, since the barrier or the vibrations that were calculated don't support one.", "rev-vdW-DF2's values are less sure, since the program warned of the surface after the step (changed spin).", "RPBE's values are less sure, since the program warned of the surface after the step (changed spin)."], "states": {"about": "All of these are r²SCAN+rVV10's, unless a key names another method. An atom's number is its place in the cell, and a bonded neighbour is any atom within about 1.3 times the sum of the covalent radii, which at a saddle can be a mere contact. Energies count from the surface before the step, with any arriving gas far away. An imaginary wavenumber is from DFT's curvature along a direction that the optimiser's model gave, so its size is a lower limit. Bader's charges are left out where their basins were doubtful, and on a slab with covalent bonds between like atoms, where their signs can mislead. Löwdin's are on another scale, and are too positive by the electrons that their orbitals miss, as their mean shows. Atoms' moments are Hirshfeld's. A slab's gap and edges are those of the whole thin slab at its k-points, surface states and underside included, so they aren't the material's own. Those points omit Γ, so they can overstate even the slab's gap, and serve only to compare states. Where a molecule has no bound empty level, its LUMO is a state of its box. The dipole is the whole cell's, and is positive where its positive end is on top.", "in_order": [{"state": "the surface before the step", "is": "a minimum", "energy_eV": 0.0, "lengths_Å": {"Ge50–I74": 4.13, "Ge53–I74": 2.55, "Ge50–Ge42": 2.46, "Ge50–Ge47": 2.46, "Ge50–Ge53": 2.53, "Ge42–Ge47": 4.0}, "bonded_neighbours_Å": {"Ge42": "Ge49 2.44, Ge50 2.46, Ge34 2.47, Ge37 2.48", "Ge47": "Ge55 2.44, Ge50 2.46, Ge39 2.47, Ge38 2.48", "Ge50": "Ge42 2.46, Ge47 2.46, Ge53 2.53, I73 2.55", "Ge53": "Ge45 2.46, Ge46 2.46, Ge50 2.53, I74 2.55", "I74": "Ge53 2.55"}, "loewdin_charges_e": {"Ge42": -0.01, "Ge47": -0.01, "Ge50": 0.14, "Ge53": 0.12, "I74": -0.1, "mean of all atoms": 0.03}, "gap_eV": {"r²SCAN+rVV10": 0.58, "HSE06-D3(BJ)": 0.94}, "band_edges_from_the_vacuum_eV": {"r²SCAN+rVV10": {"highest_filled": -5.39, "lowest_empty": -4.8}, "HSE06-D3(BJ)": {"highest_filled": -5.54, "lowest_empty": -4.6}}, "dipole_e_Å": -0.41}, {"state": "the path's start", "is": "a minimum", "energy_eV": 0.0, "lengths_Å": {"Ge50–I74": 4.14, "Ge53–I74": 2.55, "Ge50–Ge42": 2.46, "Ge50–Ge47": 2.46, "Ge50–Ge53": 2.53, "Ge42–Ge47": 4.0}}, {"state": "the saddle", "is": "a saddle", "energy_eV": 1.62, "lengths_Å": {"Ge50–I74": 2.91, "Ge53–I74": 2.76, "Ge50–Ge42": 2.49, "Ge50–Ge47": 2.49, "Ge50–Ge53": 3.36, "Ge42–Ge47": 4.12}, "angles_deg": {"Ge53–I74–Ge50": 73, "Ge42–Ge50–I74": 123, "Ge47–Ge50–I74": 123, "Ge53–Ge50–I74": 52}, "imaginary_wavenumber_per_cm": 118, "bonded_neighbours_Å": {"Ge42": "Ge49 2.43, Ge37 2.46, Ge34 2.49, Ge50 2.49", "Ge47": "Ge55 2.43, Ge38 2.46, Ge39 2.49, Ge50 2.49", "Ge50": "Ge47 2.49, Ge42 2.49, I73 2.66, I74 2.91", "Ge53": "Ge46 2.47, Ge45 2.47, I74 2.76", "I74": "Ge53 2.76, Ge50 2.91"}, "loewdin_charges_e": {"Ge42": -0.02, "Ge47": -0.02, "Ge50": 0.17, "Ge53": 0.04, "I74": 0.02, "mean of all atoms": 0.03}, "moments_muB": {"cell": 0.0, "Ge53": 0.28, "Ge50": -0.12}, "gap_eV": {"r²SCAN+rVV10": 0.26, "HSE06-D3(BJ)": 0.5}, "dipole_e_Å": -0.35}, {"state": "intermediate 1", "is": "a minimum", "energy_eV": 0.85, "lengths_Å": {"Ge50–I74": 2.66, "Ge53–I74": 2.8, "Ge50–Ge42": 2.45, "Ge50–Ge47": 2.45, "Ge50–Ge53": 4.43, "Ge42–Ge47": 4.18}}, {"state": "the path's end", "is": "no minimum, but the point to which the atoms were dragged", "energy_eV": 3.97, "lengths_Å": {"Ge50–I74": 2.56, "Ge53–I74": 5.83, "Ge50–Ge42": 4.38, "Ge50–Ge47": 4.54, "Ge50–Ge53": 6.07, "Ge42–Ge47": 3.22}}, {"state": "the surface after the step", "is": "a minimum", "lengths_Å": {"Ge42–Ge47": 3.22}, "bonded_neighbours_Å": {"Ge42": "Ge49 2.47, Ge34 2.50, Ge37 2.53", "Ge47": "Ge55 2.48, Ge39 2.50, Ge38 2.52", "Ge53": "Ge46 2.47, Ge45 2.47"}, "loewdin_charges_e": {"Ge42": -0.03, "Ge47": -0.04, "Ge53": 0.13, "mean of all atoms": 0.03}, "moments_muB": {"cell": -1.0, "Ge52": -0.42}, "gap_eV": {"r²SCAN+rVV10": 0.0, "HSE06-D3(BJ)": 0.0}, "dipole_e_Å": -0.1}, {"state": "the leaving gas", "is": "a molecule of GeI₂", "lengths_Å": {"Ge50–I74": 2.56}, "bonded_neighbours_Å": {"Ge50": "I73 2.56, I74 2.56", "I74": "Ge50 2.56"}, "loewdin_charges_e": {"Ge50": 0.28, "I74": -0.08, "mean of all atoms": 0.04}, "homo_lumo_gap_eV": {"r²SCAN+rVV10": 2.64, "HSE06-D3(BJ)": 3.25}}]}, "structures": {"about": "Positions in Å of the reacting groups and the atoms that hold them, with the vacuum along +z. The minima and saddles are r²SCAN+rVV10's. The slab is periodic in its plane, so two bonded atoms may be printed a cell apart.", "the path's start": "Ge34 5.64 8.50 12.70; Ge37 8.51 5.62 12.44; Ge38 11.35 8.46 12.44; Ge39 8.47 11.33 12.70; Ge42 7.14 7.01 13.98; Ge45 9.73 4.23 14.04; Ge46 12.74 7.24 14.04; Ge47 9.97 9.84 13.98; Ge49 6.36 4.88 14.88; Ge50 9.07 7.90 15.21; Ge53 10.86 6.11 15.16; Ge55 12.09 10.61 14.88; I73 8.34 8.63 17.54; I74 11.47 5.50 17.56", "the saddle": "Ge34 5.64 8.50 12.70; Ge37 8.52 5.63 12.43; Ge38 11.34 8.45 12.43; Ge39 8.47 11.33 12.70; Ge42 7.11 6.94 13.95; Ge45 9.72 4.25 14.06; Ge46 12.72 7.25 14.06; Ge47 10.03 9.86 13.95; Ge49 6.33 4.83 14.86; Ge50 8.97 8.00 15.22; Ge53 11.35 5.62 15.33; Ge55 12.14 10.64 14.86; I73 7.42 9.55 16.73; I74 10.20 6.77 17.56", "the surface after the step": "Ge34 5.69 8.48 12.73; Ge37 8.50 5.70 12.58; Ge38 11.27 8.43 12.57; Ge39 8.53 11.26 12.70; Ge42 7.41 7.35 14.16; Ge45 9.99 4.37 14.06; Ge46 12.67 7.13 14.09; Ge47 9.71 9.61 14.16; Ge49 6.37 5.19 14.69; Ge53 11.91 5.17 15.38; Ge55 11.95 10.51 14.77"}, "notes_on_the_results": {"doubts": ["In the surface after the step the total moment doesn't fit the number of electrons, since levels are partly filled over the k-points. That is no true spin state of one reacting site.", "The single point of the saddle has a force of 0.13 eV/Å, where the run that made its structure had 0.03. That run had no spin, and the single point has moments."]}, "run_times": ["search for the lowest product with the learned potential PET-MAD and D3(BJ), 2 runs (74 atoms): 123 to 136 s each on 16 vCPUs (AMD EPYC, Intel Xeon).", "r²SCAN+rVV10 relaxation, with the learned potential PET-MAD choosing the steps, 10 runs (71 to 74 atoms): 41 to 849 s each on 16 vCPUs (AMD EPYC, Intel Xeon).", "r²SCAN+rVV10 single point, with a search for lower electronic states, 15 runs (71 to 74 atoms): 122 to 916 s each on 16 vCPUs (AMD EPYC, Intel Xeon, Intel Xeon 6975P-C).", "r²SCAN+rVV10 relaxation of a molecule in the DFT code, with the learned potential PET-MAD choosing the steps, 3 runs (2 to 3 atoms): 13 to 20 s each on 8 vCPUs (AMD EPYC).", "r²SCAN+rVV10 single point of a molecule in the DFT code, with a search for lower electronic states, 3 runs (2 to 3 atoms): 11 to 30 s each on 8 vCPUs (AMD EPYC).", "relaxations with the learned potential PET-MAD and D3(BJ) (74 atoms): 93 s on 8 vCPUs (AMD EPYC).", "search for the step's paths with the learned potential PET-MAD and D3(BJ), 2 runs (74 atoms): 3,210 to 10,201 s each on 16 vCPUs (AMD EPYC).", "starts for a second search with the learned potential PET-MAD and D3(BJ), 2 runs (74 atoms): 219 to 237 s each on 8 vCPUs (AMD EPYC).", "searches for saddles and their ends with a learned potential, and not DFT, 2 runs (74 atoms): 41 to 220 s each on one shared H100.", "r²SCAN+rVV10 search for saddles and their ends in the DFT code, with the learned potential PET-MAD choosing the steps, 3 runs (74 atoms): 5,703 to 27,897 s each on 16 vCPUs (AMD EPYC, Intel Xeon).", "first guesses at the step's saddles with the learned potential PET-MAD and D3(BJ) (74 atoms): 145 s on 16 vCPUs (Intel Xeon).", "relaxations with a learned potential, and not DFT (71 atoms): 7 s on one shared H100.", "checks of the proposed structures with the learned potential PET-MAD and D3(BJ) (74 atoms): 22 s on 8 vCPUs (AMD EPYC).", "rev-vdW-DF2 single point of a molecule in the DFT code, with a search for lower electronic states, 2 runs (3 atoms): 13 to 21 s each on 8 vCPUs (AMD EPYC, AMD EPYC 9755).", "RPBE single point of a molecule in the DFT code, with a search for lower electronic states, 2 runs (3 atoms): 9 to 13 s each on 8 vCPUs (AMD EPYC, Intel Xeon 6975P-C).", "HSE06-D3(BJ) single point of a molecule in the DFT code, with a search for lower electronic states, 2 runs (3 atoms): 20 to 29 s each on 8 vCPUs (AMD EPYC).", "rev-vdW-DF2 single point, with a search for lower electronic states, 2 runs (71 to 74 atoms): 136 to 167 s each on 16 vCPUs (AMD EPYC).", "RPBE single point, with a search for lower electronic states, 2 runs (71 to 74 atoms): 137 to 150 s each on 16 vCPUs (AMD EPYC, Intel Xeon).", "HSE06-D3(BJ) single point, with a search for lower electronic states, 2 runs (71 to 74 atoms): 20 to 21 s each on one H200.", "r²SCAN+rVV10 force constants by finite differences in the DFT code, 4 runs (71 to 74 atoms): 914 to 3,499 s each on 16 vCPUs (AMD EPYC, Intel Xeon, Intel Xeon 6975P-C).", "r²SCAN+rVV10 force constants by finite differences in the DFT code, 2 runs (3 atoms): 65 to 69 s each on 8 vCPUs (AMD EPYC, AMD EPYC 9755).", "single points on a second search's paths with the learned potential PET-MAD and D3(BJ) (74 atoms): 82 s on 4 vCPUs (AMD EPYC).", "rev-vdW-DF2 single points on 2 structures in the DFT code, with a search for lower electronic states (74 atoms): 479 s on 16 vCPUs (Intel Xeon 6975P-C).", "RPBE single points on 2 structures in the DFT code, with a search for lower electronic states (74 atoms): 586 s on 16 vCPUs (AMD EPYC 9755).", "HSE06-D3(BJ) single points on 2 structures in the DFT code, with a search for lower electronic states (74 atoms): 65 s on one H100."]}